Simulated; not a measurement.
{"series": "Capture at the levels of Au_Si in α-quartz SiO₂", "what_changes": "the charge", "about": "These values are gathered from the members' own records, and the series may have further members that aren't given here. A pair of members is compared in the methods that have both. The methods disagree on it if two put it in opposite orders, each by more than any stated margin, and it's otherwise too close to tell if one is within that margin. Signs are counted likewise. A percentage is null where the mean size is within the margin. Agreement between methods doesn't show that they're right.", "quantities": [{"quantity": "the level above the valence band, in eV", "methods_and_checks": ["DFT, in supercells of 120 to 224 sites, with the screened hybrid HSE06, r²SCAN with 1/ε∞ of exact exchange (DD-r²SCAN), the middle-range hybrid HISS and plain r²SCAN. Each has its own band edges and its own curves, along the line between the two charges' minima. A small v is a vacancy. HSE06's levels passed their lab check, missing 55 measured ones, mostly in Si, Ge and GaN, by 0.13 eV on average (10% of the gap), while HISS's and r²SCAN's failed it. HSE06's differences within a host missed by 0.14 eV, nearly their own mean size, its only three in oxides were about 0.4 eV too shallow, and no gate oxide or silicon nitride was checked."], "members": [{"member": "(+1/0)", "note": "Its own record has further notes.", "HSE06": 0.81, "r²SCAN": 0.37}, {"member": "(0/-1)", "note": "Its own record has further notes.", "HSE06": 2.22, "r²SCAN": 1.67}, {"member": "(-1/-2)", "note": "Its own record has further notes.", "HSE06": 5.94, "r²SCAN": 4.96}, {"member": "(-2/-3)", "note": "Its own record has further notes.", "HSE06": 6.58, "r²SCAN": 5.67}], "agreement": {"margin": 0.03, "r²SCAN against HSE06": {"on_each_member's_sign": {"agree": 4, "disagree": 0}, "on_each_pair's_order": {"agree": 6, "disagree": 0}, "mean_difference": -0.72, "mean_absolute_difference_as_percent_of_the_mean_size": 18.5, "mean_absolute_difference_in_changes_between_members_as_percent_of_their_mean_size": 9.4}}}, {"quantity": "the mean of the two charges' relaxation energies, in eV", "methods_and_checks": ["DFT, in supercells of 120 to 224 sites, with the screened hybrid HSE06, r²SCAN with 1/ε∞ of exact exchange (DD-r²SCAN), the middle-range hybrid HISS and plain r²SCAN. Each has its own band edges and its own curves, along the line between the two charges' minima. A small v is a vacancy. These missed their lab check: 20 in HSE06, mostly in GaN, were too large by 0.17 eV on average (53% of their mean), as an offset and not a factor, though changes within a host were good to 28%."], "members": [{"member": "(+1/0)", "note": "Its own record has further notes. r²SCAN's rests on an extended curve.", "HSE06": 0.86, "r²SCAN": 0.68}, {"member": "(0/-1)", "note": "Its own record has further notes.", "HSE06": 0.98, "r²SCAN": 0.84}, {"member": "(-1/-2)", "note": "Its own record has further notes.", "HSE06": 2.09, "r²SCAN": 1.93}, {"member": "(-2/-3)", "note": "Its own record has further notes.", "HSE06": 1.44, "r²SCAN": 1.3}], "agreement": {"margin": 0.03, "r²SCAN against HSE06": {"on_each_member's_sign": {"agree": 4, "disagree": 0}, "on_each_pair's_order": {"agree": 6, "disagree": 0}, "mean_difference": -0.155, "mean_absolute_difference_as_percent_of_the_mean_size": 11.5, "mean_absolute_difference_in_changes_between_members_as_percent_of_their_mean_size": 3.4}}}, {"quantity": "the classical barrier to capturing an electron, in eV, where the level is in the gap and the curves give one under 2.5", "methods_and_checks": ["DFT, in supercells of 120 to 224 sites, with the screened hybrid HSE06, r²SCAN with 1/ε∞ of exact exchange (DD-r²SCAN), the middle-range hybrid HISS and plain r²SCAN. Each has its own band edges and its own curves, along the line between the two charges' minima. A small v is a vacancy. These missed their lab check: half of 16 in HSE06 were 0.12 to 2.3 eV where the measured activation energy is under 0.09, so a high one doesn't show that the real capture is slow."], "members": [{"member": "(+1/0)", "note": "Its own record has further notes. HSE06's is over 2.5."}, {"member": "(0/-1)", "note": "Its own record has further notes. HSE06's is over 2.5."}, {"member": "(-1/-2)", "note": "Its own record has further notes.", "HSE06": 0.08}, {"member": "(-2/-3)", "note": "Its own record has further notes.", "HSE06": 0.02, "r²SCAN": 0.03}]}, {"quantity": "the classical barrier to capturing a hole, in eV, where the level is in the gap and the curves give one under 2.5", "methods_and_checks": ["DFT, in supercells of 120 to 224 sites, with the screened hybrid HSE06, r²SCAN with 1/ε∞ of exact exchange (DD-r²SCAN), the middle-range hybrid HISS and plain r²SCAN. Each has its own band edges and its own curves, along the line between the two charges' minima. A small v is a vacancy. These missed their lab check: half of 16 in HSE06 were 0.12 to 2.3 eV where the measured activation energy is under 0.09, so a high one doesn't show that the real capture is slow."], "members": [{"member": "(+1/0)", "note": "Its own record has further notes. r²SCAN's rests on an extended curve.", "HSE06": 0.0, "r²SCAN": 0.04}, {"member": "(0/-1)", "note": "Its own record has further notes. HSE06's and r²SCAN's rest on an extended curve."}, {"member": "(-1/-2)", "note": "Its own record has further notes. HSE06's is over 2.5."}, {"member": "(-2/-3)", "note": "Its own record has further notes. HSE06's is over 2.5."}]}]}